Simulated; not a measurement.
{"formula": "MgB2", "space_group": "P6/mmm", "property": "surface energy and work function", "of": {"face": "(1 0 -1 0)", "termination": "half a plane of Mg, with B at 0.89 Å beneath it as cut"}, "method": {"name": "r²SCAN on a slab", "program": "dft", "known_error": "In our r²SCAN tests, work functions were 0.2 eV too low on average and up to 0.7 (37 faces of 16 crystals), and five elements' mean surface energies within 21% of measurement; compounds' are untested."}, "notes": ["The surface stress is rough: in our test on one face of a metal, it went from 0.8 to 1.9 N/m with the mesh and the thickness.", "The cut leaves half of one plane on each side, and a face that ends in a whole plane can have very different values.", "The cut breaks 55.7 Mg–B (2.49 Å), 18.6 Mg–Mg (3.07 Å) and 9.3 B–B (1.77 Å) bonds per nm², for the two new faces together.", "The slab is bare and stoichiometric. A learned potential (PET-OMat) chose its cut and starting positions, from which r²SCAN relaxed it. A reconstruction may have been missed, and no other thickness was tried."], "structure": {"cell": {"a": 3.068, "c": 3.514}, "sites": [["Mg", "1a", 0, 0, 0], ["B", "2d", "1/3", "2/3", 0.5]], "relaxed_in": "r²SCAN", "starting_structure": "a measured one from the Crystallography Open Database", "slab": {"atoms": 36, "thickness_A": 15.9, "surface_cell": {"a": 3.07, "b": 7.03, "gamma": 90.0}}}, "values": {"surface_energy_J_per_m2": 2.49, "work_function_eV": 3.99, "tensile_surface_stress_averaged_over_directions_N_per_m": -0.4, "outer_atoms_move_out_from_slab_middle_A": {"Mg": 0.05}}, "ground_state": {"method": "r²SCAN", "program": "dft", "energy_above_hull_meV_per_atom": 0, "magnetic_order": "none"}, "notes_on_the_results": {"notes": ["Another cut of this face gives 2.29 J/m², as the mean of its two sides."]}, "run_times": {"this_property": ["The learned potential PET-OMat, first guess at the structure, which DFT may not use (3 atoms): 10 s on 4 vCPUs (AMD EPYC).", "The learned potential PET-OMat, screening and relaxations of candidate slabs, 3 runs (at most 112 atoms): from 17 s (1 face) to 2.2 min (12 faces) on 16 vCPUs (Intel Xeon), summing to 2.8 min.", "r²SCAN relaxation in a fixed cell, 4 runs (cell with vacuum): from 32 s (18 atoms, 132 k-points, 4 steps) to 3.1 min (36 atoms, 72 k-points, 7 steps) on 16 vCPUs (AMD EPYC), summing to 5.0 min.", "r²SCAN single point, 5 runs: from 5 s (6 atoms, 3,762 k-points) to 23 s (36 atoms, 144 k-points, cell with vacuum) on 16 vCPUs (AMD EPYC), summing to 84 s.", "r²SCAN single point, 3 runs: from 12 s (3 atoms, 7,200 k-points) to 25 s (6 atoms, 3,600 k-points) on 4 vCPUs, summing to 58 s.", "Together these used 2.5 vCPU-hours.", "These runs were for 4 cuts of its faces together."]}}